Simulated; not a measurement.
{"formula": "V4Mn5Ru", "space_group": "P4/mmm", "property": "Bader charges", "method": {"name": "r²SCAN, with Bader's analysis of the density", "program": "our DFT code", "known_error": "In our tests on over 100 crystals, our DFT code's and VASP's mean charges of an element differed by 0.01 e in the median, and by about 0.3 e at most, in perchlorates, where our DFT code's match a calculation with all the electrons."}, "notes": ["Sites are numbered by element in the order of the structure's list, and are given only where an element's atoms differ by 0.05 e or more.", "A Bader charge is not an oxidation state: in a salt it's usually smaller, and in an alloy it also counts how the atoms share the space.", "Our own script averages the atoms' charges, and gives any maximum of the density on a bond between two like atoms of a non-metal or metalloid to those atoms.", "Electrons between the atoms, as in an electride, count as an atom's unless the density has a maximum there.", "The remaining notes are on the crystal's structure and ground state.", "r²SCAN can give a metal moments that are too large, or that the real one lacks, and can choose the wrong order.", "r²SCAN's large moments on V or Mn made several metals' volumes over 5% too large in our tests."], "structure": {"cell": {"a": 2.992, "c": 14.934}, "sites": [["V", "2g", 0, 0, 0.0995], ["V", "2g", 0, 0, 0.2988], ["Mn", "1c", 0.5, 0.5, 0], ["Mn", "2h", 0.5, 0.5, 0.1996], ["Mn", "2h", 0.5, 0.5, 0.3988], ["Ru", "1b", 0, 0, 0.5]], "relaxed_in": "r²SCAN", "starting_structure": "a calculated one from the Alexandria database"}, "values": {"mean_charges_e": {"V": 0.59, "Mn": -0.31, "Ru": -0.82}, "charges_of_unlike_sites_e": {"Mn1": -0.6, "Mn2": -0.59, "Mn3": 0.12}, "mean_basin_volumes_Å3": {"V": 11.7, "Mn": 13.9, "Ru": 17.4}}, "ground_state": {"method": "r²SCAN", "program": "our DFT code", "energy_above_hull_meV_per_atom": 38, "magnetic_order": "ferrimagnetic"}, "run_times": {"this_property": ["Our DFT code, r²SCAN single point with Bader charges (10 atoms, 676 k-points, spin-polarised): 95 s on 4 vCPUs (AMD EPYC)."]}}